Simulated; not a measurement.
{"formula": "ZrPdGa2", "space_group": "P4/mmm", "property": "orbital make-up of the electronic states", "method": {"name": "r²SCAN, with Löwdin's projections of the states", "program": "our DFT code", "known_error": "In our tests on 61 crystals, our DFT code and VASP agreed within 0.05 eV on a centre and 1 point on a share nine times in ten, but another choice of orbitals often changes a share by 10 to 60% of itself, and typically moves a centre by 0.1 eV, or by 0.3 for an early metal's d and 0.7 for a metal's p."}, "notes": ["Our DFT code projects the states on free atoms' orbitals, made orthogonal by Löwdin's method, and our own script averages over energy, so counts and shares are approximate.", "A shell's centre is the mean energy of the middle 80% of its filled states, over all its element's atoms, and its marks are the means around their 10% and 90% points. Its count includes its share of the bonds, so a formally empty shell has one too.", "Energies are from the Fermi level, and states are counted down to −12 eV, or −17 for Zr 4d, Ga 4s and Ga 4p. A shell may have gaps between its marks, so its centre is a mean and needn't be a level. Weight in a distant band can pull a mark far out, and the centre too.", "Densities of states are of both spins, and are converged to about 5%, except beside narrow peaks and in dips. Those at the Fermi level are averaged over about 0.1 eV, so beside a steep edge they take in its tail.", "The rest of the states lies in shells that aren't named, such as most elements' outer s, or in no orbital, as between the atoms. Most metals' empty p shells aren't projected on, so their neighbours' counts and shares take in part of that weight."], "caution": "The crystal's structure or ground state is in some doubt; see the notes after the results.", "values": {"filled_shells": {"Zr 4d": {"electrons_per_atom": 3.2, "centre_eV": -2.36, "lower_mark_eV": -6.2, "upper_mark_eV": -0.4}, "Pd 4d": {"electrons_per_atom": 9.2, "centre_eV": -3.35, "lower_mark_eV": -4.7, "upper_mark_eV": -1.6}, "Ga 4s": {"electrons_per_atom": 1.1, "centre_eV": -6.47, "lower_mark_eV": -9.1, "upper_mark_eV": -1.6}, "Ga 4p": {"electrons_per_atom": 2.1, "centre_eV": -3.3, "lower_mark_eV": -7.4, "upper_mark_eV": -0.7}}, "states_at_the_fermi_level_per_eV_per_atom": 0.46, "mean_states_per_eV_per_atom_in_ranges_from_the_fermi_level": {"−1.5 to 0 eV": 0.59, "−0.3 to 0 eV": 0.43, "0 to 0.3 eV": 0.48, "0 to 1.5 eV": 0.38}, "shares_at_the_fermi_level_percent": {"Zr 4d": 48, "Ga 4p": 23, "Pd 4d": 19, "Ga 4s": 4, "the rest": 5}, "states_at_the_fermi_level_per_eV_per_atom_of_its_element": {"Zr 4d": 0.88, "Pd 4d": 0.35, "Ga 4s": 0.039, "Ga 4p": 0.21}}, "structure": {"cell": {"a": 4.075, "c": 4.03}, "sites": [["Zr", "1a", 0, 0, 0], ["Pd", "1c", 0.5, 0.5, 0], ["Ga", "2e", 0, 0.5, 0.5]], "relaxed_in": "r²SCAN", "starting_structure": "a calculated one from the Alexandria database"}, "ground_state": {"method": "r²SCAN", "program": "our DFT code", "energy_above_hull_meV_per_atom": 99, "magnetic_order": "none"}, "notes_on_the_results": {"notes": ["Within 1.5 eV of the Fermi level the density of states, per eV and atom and averaged over about 0.1 eV, is highest (0.74) at the lower end of that range. Within 1.5 eV of the Fermi level it is lowest (0.19) at the upper end of that range.", "The remaining notes are on the crystal's structure and ground state.", "The crystal lies 99 meV per atom above another structure of this formula, one from Alexandria in space group Pnma."]}, "run_times": {"this_property": ["Our DFT code, r²SCAN single point with density of states (4 atoms, 9×9×9 k-mesh, 16×16×16 k-mesh for the density of states): 28 s on 4 vCPUs (Intel Xeon)."]}}